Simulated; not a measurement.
{"formula": "C19H12N2O2", "space_group": "C222_1", "property": "relaxed structure and formation energy", "method": {"name": "r²SCAN+rVV10", "program": "dft", "known_error": "On molecular and organic crystals with hydrogen in our tests, none with a Hubbard U, it put 14 formation energies 0.1 eV per atom below their measured enthalpies, and made volumes 5% too small, on average. Its competing phases and elements may have used any of our builds. Put on one zero, their energies agreed within 0.13 meV per atom in nine of ten, but about one magnetic run in fifty ended in another state."}, "notes": ["The hull is built from a list of measured and predicted phases of these elements, in the same method. Most of those were relaxed by a learned potential and then loosely by DFT, which in a few left the potential's cell as it was.", "The formation energy leaves out zero-point energy, which matters with so much hydrogen.", "The cohesive energy is relative to free atoms, and not to free molecules.", "An organic compound can lie far above the hull and still keep, since its bonds change only over high barriers.", "The groups are judged by their atoms' distances, and leave out bonds to metals.", "A label such as C1 counts that element's sites, in the structure's order.", "The formation energy is relative to graphite, H₂ molecules, O₂ molecules and N₂ molecules.", "Our list of phases has no other structure of this formula, so none was compared.", "In a crystal of molecules, the gap in r²SCAN+rVV10 was typically 35 to 45% narrower than by G₀W₀ in our tests."], "structure": {"cell": {"a": 3.772, "b": 22.708, "c": 15.586}, "sites": [["C", "4b", 0, 0.1672, 0.25], ["C", "8c", 0.0067, 0.3173, 0.35], ["C", "8c", 0.0451, 0.366, 0.2042], ["C", "8c", 0.0569, 0.3226, 0.0617], ["C", "8c", 0.1304, 0.2579, 0.325], ["C", "8c", 0.1323, 0.0751, 0.1844], ["C", "8c", 0.1387, 0.1361, 0.181], ["C", "8c", 0.1734, 0.4183, 0.1677], ["C", "8c", 0.1864, 0.3744, 0.0273], ["C", "8c", 0.2527, 0.0777, 0.581], ["H", "8c", 0.0109, 0.2849, 0.0208], ["H", "8c", 0.1441, 0.0371, 0.5555], ["H", "8c", 0.2258, 0.4559, 0.2086], ["H", "8c", 0.2433, 0.0495, 0.1318], ["H", "8c", 0.2435, 0.3767, 0.9592], ["H", "8c", 0.253, 0.1588, 0.1268], ["O", "8c", 0.1884, 0.2712, 0.8739], ["N", "4b", 0, 0.0443, 0.25], ["N", "4b", 0, 0.2306, 0.25]], "relaxed_in": "r²SCAN+rVV10", "before_relaxation": {"source": "a measured one from the Crystallography Open Database", "space_group": "C222_1", "cell": {"a": 3.915, "b": 22.823, "c": 15.634}, "sites": [["C", "4b", 0, 0.1682, 0.25], ["C", "8c", 0.0016, 0.3189, 0.3497], ["C", "8c", 0.0496, 0.3671, 0.2033], ["C", "8c", 0.0646, 0.3232, 0.0617], ["C", "8c", 0.1313, 0.2596, 0.3253], ["C", "8c", 0.1373, 0.0773, 0.1864], ["C", "8c", 0.1472, 0.1384, 0.1826], ["C", "8c", 0.1778, 0.4185, 0.1676], ["C", "8c", 0.1963, 0.3748, 0.0297], ["C", "8c", 0.2437, 0.0777, 0.582], ["H", "8c", 0.0202, 0.2917, 0.0256], ["H", "8c", 0.1511, 0.0434, 0.5596], ["H", "8c", 0.211, 0.4511, 0.2025], ["H", "8c", 0.234, 0.0568, 0.1411], ["H", "8c", 0.2455, 0.3776, 0.9716], ["H", "8c", 0.2478, 0.158, 0.1369], ["O", "8c", 0.1916, 0.269, 0.8718], ["N", "4b", 0, 0.046, 0.25], ["N", "4b", 0, 0.2329, 0.25]]}}, "values": {"formation_energy_eV_per_atom": -0.059, "energy_above_hull_meV_per_atom": 230, "cohesive_energy_eV_per_atom": 5.48, "band_gap_eV": 2.89, "gap_is_direct": true, "least_direct_gap_eV": 2.89, "density_g_per_cm3": 1.49, "volume_Å3_per_atom": 9.54, "magnetic_order": "none", "covalent_groups_of_non_metals_per_formula_unit": {"C19H12N2O2": 1}, "dimensions_of_bonding": 0, "is_polar": false, "nearest_neighbours_Å": {"C–H": 1.08, "C–O": 1.22, "C–N": 1.33, "C–C": 1.38}, "neighbours": {"C1": "2 C at 1.39 Å and 1 N at 1.44 Å", "C2 and C3": "3 C at 1.40 to 1.48 Å", "C4, C7, C8, C9 and C10": "1 H at 1.08 to 1.09 Å and 2 C at 1.38 to 1.40 Å (C–C–C 118 to 121°)", "C5": "1 O at 1.22 Å, 1 N at 1.41 Å and 1 C at 1.48 Å", "C6": "1 H at 1.09 Å, 1 N at 1.33 Å and 1 C at 1.39 Å (N–C–C 124°)", "H1, H2, H3, H4, H5 and H6": "1 C at 1.08 to 1.09 Å", "O": "1 C at 1.22 Å", "N1": "2 C at 1.33 Å (117° apart)", "N2": "3 C (2 at 1.41 and 1 at 1.44 Å)"}, "lowest_mixture_of_other_formulas": [{"formula": "C", "share_of_atoms": 0.529}, {"formula": "NH3·H2O", "space_group": "Pbca", "share_of_atoms": 0.4, "formation_energy_eV_per_atom": -0.675}, {"formula": "CH4", "space_group": "I-43m", "share_of_atoms": 0.071, "formation_energy_eV_per_atom": -0.258, "structure_is_from": "the Materials Project"}], "energy_above_that_mixture_meV_per_atom": 230}, "measured": ["Measured at 100 K: a = 3.915 Å, b = 22.823 Å and c = 15.634 Å (Kinuta et al., CrystEngComm, 2010; COD 7212771). The relaxed volume is 4.4% smaller. In the measured cell, the relaxed fractional coordinates put every atom but H within 0.07 Å of its measured place, and every H within 0.23 Å. A measured place of H is often rough, above all where it was found with X-rays, which hardly see H and put it too near the atom that it is bonded to."], "notes_on_the_results": {"notes": ["DFT reaches this structure both by itself and after a learned potential has taken the relaxation's first steps. No distortion of lower symmetry was looked for, except any that an order of spins or orbitals brings, so the crystal may be unstable against one.", "The strongest bonds, judged by their lengths, form separate C₁₉H₁₂O₂N₂ groups, and the shortest contact between those is H–O at 2.29 Å. Between atoms other than H it is C–O at 3.08 Å.", "No moments survive from a start with parallel spins.", "The band gap is direct, at Γ."]}, "run_times": {"relaxation_and_ground_state": ["The learned potential PET-MAD, first guess at the structure, which DFT may not use (70 atoms): 27 s on 4 vCPUs (Intel Xeon).", "r²SCAN+rVV10 single point, 2 runs (70 atoms, 20 k-points, spin-polarised): 14 to 15 s each on 16 vCPUs (AMD EPYC).", "r²SCAN+rVV10 relaxation, 4 runs (70 atoms): from 19 s (80 k-points, 2 steps) to 73 s (20 k-points, 12 steps) on 16 vCPUs, summing to 2.5 min.", "r²SCAN+rVV10 single point with band energies, 2 runs (70 atoms, 20 k-points): 30 s (bands at 66 k-points) and 30 s (bands at 5 k-points) on 16 vCPUs.", "Together these used 65 vCPU-minutes."]}}